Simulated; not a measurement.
{"formula": "HfZrTiNi3PdAs4", "space_group": "Pm", "property": "orbital make-up of the electronic states", "method": {"name": "r²SCAN, with Löwdin's projections of the states", "program": "our DFT code", "known_error": "In our tests on 61 crystals, our DFT code and VASP agreed within 0.05 eV on a centre and 1 point on a share nine times in ten, but another choice of orbitals often changes a share by 10 to 60% of itself, and typically moves a centre by 0.1 eV, or by 0.3 for an early metal's d and 0.7 for a metal's p."}, "notes": ["Our DFT code projects the states on free atoms' orbitals, made orthogonal by Löwdin's method, and our own script averages over energy, so counts and shares are approximate.", "A shell's centre is the mean energy of the middle 80% of its filled states, over all its element's atoms, and its marks are the means around their 10% and 90% points. Its count includes its share of the bonds, so a formally empty shell has one too.", "Energies are from the Fermi level, and states are counted down to −12 eV, or −17 for Hf 5d, Zr 4d, Ti 3d, As 4s and As 4p. A shell may have gaps between its marks, so its centre is a mean and needn't be a level. Weight in a distant band can pull a mark far out, and the centre too.", "Densities of states are of both spins, and are converged to about 5%, except beside narrow peaks and in dips. Those at the Fermi level are averaged over about 0.1 eV, so beside a steep edge they take in its tail.", "The rest of the states lies in shells that aren't named, such as most elements' outer s, or in no orbital, as between the atoms. Most metals' empty p shells aren't projected on, so their neighbours' counts and shares take in part of that weight.", "These states are calculated without spin–orbit coupling, which would split Hf 5d."], "structure": {"cell": {"a": 6.394, "b": 3.784, "c": 7.289, "beta": 89.84}, "sites": [["Hf", "1a", 0, 0, 0], ["Zr", "1b", 0.0689, 0.5, 0.6147], ["Ti", "1a", 0.5136, 0, 0.1204], ["Ni", "1a", 0.9085, 0, 0.3643], ["Ni", "1b", 0.1551, 0.5, 0.2479], ["Ni", "1b", 0.6944, 0.5, 0.8724], ["Pd", "1a", 0.3949, 0, 0.7347], ["As", "1a", 0.2966, 0, 0.4046], ["As", "1a", 0.777, 0, 0.6782], ["As", "1b", 0.3024, 0.5, 0.9484], ["As", "1b", 0.7748, 0.5, 0.205]], "relaxed_in": "r²SCAN", "starting_structure": "a calculated one from the Open Quantum Materials Database"}, "values": {"filled_shells": {"Hf 5d": {"electrons_per_atom": 3.2, "centre_eV": -3.33, "lower_mark_eV": null, "upper_mark_eV": -0.8}, "Zr 4d": {"electrons_per_atom": 3.1, "centre_eV": -3.12, "lower_mark_eV": -7.8, "upper_mark_eV": -0.8}, "Ti 3d": {"electrons_per_atom": 3.0, "centre_eV": -2.34, "lower_mark_eV": -6.4, "upper_mark_eV": -0.6}, "Ni 3d": {"electrons_per_atom": 8.9, "centre_eV": -2.28, "lower_mark_eV": -4.1, "upper_mark_eV": -1.0}, "Pd 4d": {"electrons_per_atom": 9.2, "centre_eV": -3.88, "lower_mark_eV": -5.7, "upper_mark_eV": -1.8}, "As 4s": {"electrons_per_atom": 1.6, "centre_eV": -12.25, "lower_mark_eV": -13.1, "upper_mark_eV": -8.2}, "As 4p": {"electrons_per_atom": 3.8, "centre_eV": -4.39, "lower_mark_eV": -6.5, "upper_mark_eV": -1.4}}, "states_at_the_fermi_level_per_eV_per_atom": 0.13, "mean_states_per_eV_per_atom_in_ranges_from_the_fermi_level": {"−1.5 to 0 eV": 0.62, "−0.3 to 0 eV": 0.16, "0 to 0.3 eV": 0.46, "0 to 1.5 eV": 0.59}, "shares_at_the_fermi_level_percent": {"Ni 3d": 30, "Ti 3d": 22, "As 4p": 16, "Zr 4d": 13, "Hf 5d": 10, "Pd 4d": 4, "As 4s": 1, "the rest": 5}, "states_at_the_fermi_level_per_eV_per_atom_of_its_element": {"Hf 5d": 0.14, "Zr 4d": 0.18, "Ti 3d": 0.3, "Ni 3d": 0.14, "Pd 4d": 0.054, "As 4s": 0.004, "As 4p": 0.057}}, "ground_state": {"method": "r²SCAN", "program": "our DFT code", "energy_above_hull_meV_per_atom": 21, "magnetic_order": "none"}, "notes_on_the_results": {"notes": ["Part of Hf 5d lies far down, among the s bands, which pull its lower mark down to −8.7 eV, so that isn't given as a value.", "Within 1.5 eV of the Fermi level the density of states, per eV and atom and averaged over about 0.1 eV, is highest (1.07) at −0.75 eV. Within 1.5 eV of the Fermi level it is lowest (0.12) at −0.05 eV."]}, "run_times": {"this_property": ["Our DFT code, r²SCAN single point with density of states (11 atoms, 270 k-points, 1,683-point k-mesh for the density of states): 1.7 min on 16 vCPUs (AMD EPYC)."]}}